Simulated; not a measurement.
{"formula": "Hf3SnC", "space_group": "Cmcm", "property": "plasma frequency and Fermi velocity", "method": {"name": "r²SCAN", "program": "The DFT code and BoltzTraP2 26.3.1", "known_error": "In our tests on 28 metals, its plasma frequencies missed the measured ones by 13% in the median and were mostly too high, most of all in the magnets Fe and FeSn, at 1.7 and 2.6 times the measured."}, "notes": ["BoltzTraP2 interpolated the bands from 220 irreducible k-points. The sums over the Fermi surface are at 300 K, without spin–orbit coupling. The plasma frequency is Drude's, unscreened. All electrons are taken to have one mean free path λ, which isn't calculated. Correlations that make electrons heavier are left out."], "values": {"plasma_frequency_eV": 3.89, "rms_fermi_velocity_1e5_m_per_s": 5.07, "resistivity_times_mean_free_path_1e-16_ohm_m2": 17.1, "lowest_plasma_frequency_eV": 2.64, "highest_plasma_frequency_eV": 5.14, "resistivity_times_mean_free_path_along_best_axis_1e-16_ohm_m2": 10.1, "resistivity_times_mean_free_path_along_worst_axis_1e-16_ohm_m2": 34.3}, "structure": {"cell": {"a": 3.399, "b": 11.863, "c": 9.018}, "sites": [["Hf", "4c", 0, 0.0383, 0.25], ["Hf", "8f", 0, 0.3776, 0.0426], ["Sn", "4c", 0, 0.7456, 0.25], ["C", "4a", 0, 0, 0]], "relaxed_in": "r²SCAN", "starting_structure": "a calculated one from the Open Quantum Materials Database"}, "ground_state": {"method": "r²SCAN", "program": "dft", "energy_above_hull_meV_per_atom": 0, "magnetic_order": "none"}, "notes_on_the_results": {"notes": ["The plasma frequency is 5.14 eV along a, 3.46 along c and 2.64 along b, with a root mean square of 3.89. On their own k-mesh, these sums have 0.41 states per eV and atom at the Fermi level.", "The resistivity times λ is 10.1 × 10⁻¹⁶ Ω m² along a, 21.1 along c and 34.3 along b, with a harmonic mean of 17.1."]}, "run_times": {"this_property": ["r²SCAN single point with band energies, 3 runs (10 atoms, 288 k-points): from 10 s (bands at 88 k-points) to 22 s (bands at 320 k-points) on 16 vCPUs (AMD EPYC), summing to 44 s.", "BoltzTraP2, band interpolation and Boltzmann transport, 2 runs (10 atoms, 7 bands): 4 s (88 irreducible k-points) and 4 s (220 irreducible k-points) on 4 vCPUs (Intel Xeon).", "Together these used 12 vCPU-minutes."]}}